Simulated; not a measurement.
{"material": "amorphous SiO₂/largely crystalline HfO₂ with an oxide layer of Pr", "family": "dipole layers between amorphous silica and largely crystalline hafnia", "design": {"dopant": "Pr", "codopant": null, "share": 50}, "added_cations_1e14_per_cm2": {"Pr": 7.26}, "method": "Learned potentials made this structure. NEP89 quenched the two films, and PET-MAD relaxed them, and then, with every mass set to 25 u, melted the middle of the stack at 5000 K, held it at 3200 K for 4.5 ps, cooled it to 1400 K in 9 ps and then to 100 K, and relaxed it. r²SCAN in our DFT code at 500 eV (PAW, Γ point, dipole correction) then relaxed it for up to 12 steps, towards 0.12 eV/Å. Atoms tagged 0 stayed where the potentials put them, and those tagged 2 moved as one body. The undoped stacks' and crystalline oxides' values were calculated beforehand in our DFT code, with the same PAW files. A threshold shift is the vacuum step of a blank, which is the same stack with a layer of HfO₂, less this stack's. The learned potential is poor for open 4f shells, so it melted La in place of Pr, and only the DFT relaxation tells the two apart. There Pr is trivalent, with its 4f electrons held in the core, so their levels are left out of the gap.", "check_against_measurements": "This method missed its check: for six elements, differences between mean shifts were 0.32 V off, where 0.25 was allowed and predicting no change gives 0.44. That supports a large change's direction, and not its size. The other quantities are unchecked. No measured shift was compared for Pr.", "limits": "There is no silicon channel, gate metal or fixed charge, and the layer was put at the interface by hand. The potentials have no explicit long-range electrostatics. PET-MAD's energies favour large dipoles more than r²SCAN's do, so it probably exaggerates differences between layers. The slab's free faces can set its gap. The melt's height is fixed by an assumed volume for each oxide, which the added thickness mostly repeats.", "note": "This is one small glass. Its step scatters from glass to glass by 0.6 to 1.2 V, depending on the layer, so only the mean of many is a prediction. A state's shares are as our DFT code divides it among the atoms, and another division would give other shares.", "caution": "Some of these results are doubtful; see the notes after them.", "zero_of_the_shifts": "The blank only adds HfO₂ to HfO₂, which should shift nothing, yet its vacuum step lies 0.26 ± 0.05 V from that of the stack with no layer, for an unknown cause. So the zero of these shifts is unsure by about that much, and those from the blank were mostly more negative than the measured ones.", "threshold_shift_of_all_cells_V": {"mean": -0.682, "standard_error": 0.071, "cells": 128, "mean_from_the_stack_with_no_layer": -0.417}, "r2SCAN": {"vacuum_step_hafnia_less_silica_eV": -1.737, "slab_gap_eV": 3.628, "highest_filled_state_shares": {"Si": 0.02, "O": 0.95, "Hf": 0.0, "Pr": 0.03}, "lowest_empty_state_shares": {"Si": 0.0, "O": 0.41, "Hf": 0.58, "Pr": 0.01}, "threshold_shift_V": -0.284, "largest_force_left_eV_per_angstrom": 0.101, "dopants": {"Pr": {"effective_coordination_number": 5.47, "oxygen_bond_angstrom": 2.407, "share_of_its_oxygens_on_Si": 0.44, "share_of_its_oxygens_on_Hf": 0.59}}, "Si_O_Si_bridges": 42, "oxygens_on_one_Si": 12, "O_O_bonds": 0}, "structure_from_the_learned_potentials": {"cell_angstrom": [10.5, 10.5, 30.0], "elements": "Si O Si O Si O Si Si O O O Si O Si O O O Si O O O O Si O Si O O O O Si O O O O O O Si Si Si Si Si O O O O O Si O O O O O O O O O Si O O O Si Si O O O Si O Si O O Si Si O O Hf Hf O O Hf O Hf O O O O Hf Hf O Hf O Hf O O Hf O O O O O Hf O Hf O O O O Hf O O O O Hf O O Hf O O Hf Hf O O Hf O Hf Hf O Hf O O O Hf O O O Hf O O O O O O Hf Hf O Pr Pr O O O O Pr O Pr O O Pr Pr O O O O Pr Pr O", "tags": "01010000111111011111110110011001001011101000011110000010000101001101001012122112212112211222111221112121111122121111221112221212122122122212122211111111111111111111", "positions_angstrom": [[3.743, 9.258, 7.496], [5.385, 4.328, 10.422], [0.996, 9.025, 6.654], [3.5, 2.476, 11.129], [5.669, 6.847, 7.662], [3.729, 0.395, 7.709], [1.188, 6.043, 6.335], [9.689, 3.949, 6.103], [7.053, 9.556, 12.4], [3.558, 8.024, 11.93], [9.52, 4.017, 12.777], [8.712, 1.324, 9.589], [1.578, 7.022, 10.068], [1.827, 5.458, 10.443], [6.398, 7.084, 9.087], [7.125, 6.666, 14.117], [4.188, 2.246, 13.655], [6.552, 5.913, 15.461], [0.379, 4.753, 10.169], [8.922, 0.163, 10.691], [4.98, 5.894, 12.416], [1.628, 9.15, 13.33], [3.985, 4.706, 6.456], [8.3, 1.771, 13.012], [3.154, 1.729, 12.561], [5.349, 4.508, 5.53], [6.988, 3.467, 7.364], [8.662, 2.712, 10.49], [3.545, 0.108, 12.272], [10.188, 5.199, 8.769], [9.614, 4.097, 7.731], [9.576, 8.88, 12.702], [8.946, 6.193, 9.053], [3.477, 3.138, 6.694], [2.305, 5.565, 12.01], [4.702, 2.614, 8.776], [6.123, 5.014, 11.648], [0.143, 8.982, 13.952], [4.09, 3.459, 10.014], [4.295, 1.884, 7.392], [8.399, 3.073, 12.073], [2.595, 9.152, 6.346], [4.532, 5.652, 7.706], [8.241, 4.316, 5.398], [0.747, 9.041, 8.265], [2.923, 4.558, 9.666], [3.463, 6.509, 12.644], [8.363, 8.236, 10.486], [0.18, 7.603, 14.813], [8.18, 1.117, 6.36], [0.695, 7.567, 5.988], [9.844, 1.242, 8.369], [0.072, 10.287, 6.166], [0.232, 5.026, 5.517], [1.621, 9.502, 10.739], [2.716, 5.594, 5.931], [6.854, 4.629, 6.212], [5.634, 1.477, 6.579], [7.288, 1.22, 8.77], [6.909, 3.804, 12.414], [9.772, 1.103, 6.718], [8.44, 9.405, 11.616], [5.046, 8.304, 7.159], [3.22, 8.6, 8.889], [7.354, 5.969, 11.204], [7.771, 6.876, 9.919], [6.85, 6.189, 6.722], [1.721, 8.513, 9.468], [0.929, 5.877, 7.946], [10.278, 2.436, 5.919], [2.561, 9.357, 12.052], [7.044, 1.832, 7.274], [7.966, 5.889, 16.35], [3.07, 3.093, 22.589], [2.273, 10.105, 20.476], [1.821, 6.585, 24.176], [5.924, 4.84, 24.6], [5.242, 2.978, 19.316], [9.091, 4.836, 17.629], [0.675, 4.836, 24.602], [1.822, 3.087, 24.176], [8.835, 0.077, 18.236], [8.32, 3.087, 22.59], [4.464, 1.188, 21.019], [2.831, 4.702, 16.197], [9.733, 8.335, 23.072], [7.072, 3.088, 24.176], [0.535, 10.04, 19.584], [0.429, 6.301, 19.928], [0.677, 8.336, 24.596], [4.484, 8.339, 23.071], [5.599, 10.089, 22.786], [7.152, 0.956, 20.015], [1.418, 3.742, 17.136], [3.585, 10.269, 19.032], [0.677, 1.338, 24.599], [8.318, 6.59, 22.589], [7.17, 8.846, 20.221], [6.173, 4.341, 15.326], [3.628, 6.635, 20.343], [3.118, 4.841, 24.548], [3.549, 2.99, 20.336], [0.347, 6.584, 22.786], [9.63, 1.497, 20.964], [5.336, 1.873, 16.753], [1.886, 7.698, 20.196], [8.95, 10.183, 20.185], [9.631, 8.181, 20.929], [0.349, 3.088, 22.785], [3.068, 10.087, 22.588], [5.964, 10.16, 18.035], [9.734, 4.836, 23.073], [7.701, 3.404, 18.135], [1.872, 1.657, 20.59], [4.382, 0.061, 16.877], [5.265, 10.1, 15.203], [8.369, 1.341, 24.547], [1.82, 10.086, 24.173], [7.839, 7.001, 20.521], [9.025, 6.441, 18.992], [2.78, 3.198, 18.499], [9.734, 1.338, 23.072], [5.926, 1.338, 24.601], [7.07, 6.588, 24.175], [5.552, 10.157, 20.024], [3.119, 8.338, 24.546], [0.392, 3.072, 20.439], [3.118, 1.339, 24.541], [0.693, 5.699, 18.001], [8.366, 4.839, 24.544], [4.484, 4.839, 23.072], [1.672, 4.742, 20.471], [8.369, 8.338, 24.548], [8.318, 10.089, 22.59], [7.304, 1.389, 17.666], [5.598, 3.088, 22.787], [3.069, 6.588, 22.589], [5.927, 8.34, 24.598], [8.103, 1.57, 15.938], [0.345, 10.087, 22.786], [4.47, 8.436, 20.892], [4.486, 1.338, 23.07], [7.072, 10.088, 24.177], [5.598, 6.59, 22.784], [10.321, 2.069, 14.32], [2.792, 7.039, 16.369], [5.335, 6.726, 16.118], [4.288, 4.798, 21.018], [10.32, 10.228, 14.911], [3.369, 6.893, 14.17], [5.592, 8.474, 13.714], [6.598, 5.628, 20.051], [9.363, 5.86, 14.18], [10.334, 3.273, 18.578], [10.144, 4.306, 15.933], [0.537, 10.426, 17.156], [7.11, 3.415, 20.507], [3.789, 6.31, 18.465], [1.61, 1.85, 12.958], [9.63, 4.781, 20.946], [2.679, 9.477, 16.604], [4.846, 4.271, 17.407], [6.271, 2.044, 14.404], [1.176, 1.922, 16.343]]}, "structure_after_r2SCAN": {"cell_angstrom": [10.5, 10.5, 30.0], "elements": "Si O Si O Si O Si Si O O O Si O Si O O O Si O O O O Si O Si O O O O Si O O O O O O Si Si Si Si Si O O O O O Si O O O O O O O O O Si O O O Si Si O O O Si O Si O O Si Si O O Hf Hf O O Hf O Hf O O O O Hf Hf O Hf O Hf O O Hf O O O O O Hf O Hf O O O O Hf O O O O Hf O O Hf O O Hf Hf O O Hf O Hf Hf O Hf O O O Hf O O O Hf O O O O O O Hf Hf O Pr Pr O O O O Pr O Pr O O Pr Pr O O O O Pr Pr O", "tags": "01010000111111011111110110011001001011101000011110000010000101001101001012122112212112211222111221112121111122121111221112221212122122122212122211111111111111111111", "positions_angstrom": [[3.743, 9.258, 7.496], [5.445, 4.357, 10.374], [0.996, 9.025, 6.654], [3.594, 2.538, 11.177], [5.669, 6.847, 7.662], [3.729, 0.395, 7.709], [1.188, 6.043, 6.335], [9.689, 3.949, 6.103], [7.138, 9.569, 12.42], [3.655, 8.044, 11.892], [9.583, 4.058, 12.758], [8.717, 1.336, 9.585], [1.572, 7.041, 10.075], [1.848, 5.481, 10.454], [6.398, 7.084, 9.087], [7.28, 6.671, 14.068], [4.311, 2.196, 13.686], [6.753, 5.899, 15.411], [0.402, 4.768, 10.168], [8.951, 0.177, 10.676], [5.035, 5.878, 12.416], [1.741, 9.181, 13.295], [3.985, 4.706, 6.456], [8.422, 1.793, 12.998], [3.264, 1.738, 12.582], [5.349, 4.508, 5.53], [6.988, 3.467, 7.364], [8.697, 2.734, 10.471], [3.648, 0.132, 12.215], [10.188, 5.199, 8.769], [9.614, 4.097, 7.731], [9.684, 8.892, 12.64], [8.946, 6.193, 9.053], [3.477, 3.138, 6.694], [2.34, 5.626, 12.025], [4.702, 2.614, 8.776], [6.173, 5.006, 11.63], [0.245, 9.039, 13.89], [4.133, 3.485, 10.019], [4.295, 1.884, 7.392], [8.475, 3.098, 12.061], [2.595, 9.152, 6.346], [4.532, 5.652, 7.706], [8.241, 4.316, 5.398], [0.747, 9.041, 8.265], [2.954, 4.584, 9.687], [3.536, 6.545, 12.638], [8.375, 8.253, 10.468], [0.285, 7.691, 14.795], [8.18, 1.117, 6.36], [0.695, 7.567, 5.988], [9.844, 1.242, 8.369], [0.072, 10.287, 6.166], [0.232, 5.026, 5.517], [1.676, 9.534, 10.729], [2.716, 5.594, 5.931], [6.854, 4.629, 6.212], [5.634, 1.477, 6.579], [7.288, 1.22, 8.77], [6.957, 3.781, 12.383], [9.772, 1.103, 6.718], [8.501, 9.414, 11.603], [5.046, 8.304, 7.159], [3.22, 8.6, 8.889], [7.389, 5.977, 11.198], [7.779, 6.891, 9.914], [6.85, 6.189, 6.722], [1.725, 8.529, 9.473], [0.929, 5.877, 7.946], [10.278, 2.436, 5.919], [2.661, 9.388, 12.011], [7.044, 1.832, 7.274], [8.174, 5.902, 16.293], [3.394, 3.146, 22.529], [2.561, 10.165, 20.405], [2.145, 6.638, 24.116], [6.248, 4.893, 24.539], [5.553, 3.021, 19.258], [9.357, 4.888, 17.566], [0.999, 4.889, 24.542], [2.146, 3.141, 24.115], [9.122, 0.14, 18.159], [8.644, 3.14, 22.53], [4.795, 1.243, 20.967], [3.096, 4.686, 16.107], [10.057, 8.389, 23.011], [7.396, 3.141, 24.116], [0.847, 10.095, 19.471], [0.784, 6.344, 19.83], [1.001, 8.389, 24.536], [4.808, 8.393, 23.011], [5.923, 10.142, 22.726], [7.465, 1.017, 19.958], [1.692, 3.753, 17.065], [3.9, 10.323, 19.0], [1.001, 1.391, 24.538], [8.642, 6.644, 22.529], [7.518, 8.907, 20.147], [6.415, 4.32, 15.275], [3.976, 6.667, 20.298], [3.442, 4.894, 24.488], [3.87, 3.038, 20.264], [0.671, 6.637, 22.726], [9.948, 1.559, 20.893], [5.58, 1.896, 16.71], [2.228, 7.738, 20.122], [9.271, 10.247, 20.096], [9.976, 8.227, 20.865], [0.673, 3.141, 22.725], [3.392, 10.14, 22.528], [6.252, 10.209, 17.991], [10.058, 4.889, 23.012], [8.008, 3.458, 18.101], [2.186, 1.705, 20.546], [4.636, 0.079, 16.853], [5.511, 10.105, 15.187], [8.693, 1.394, 24.487], [2.144, 10.139, 24.113], [8.185, 7.06, 20.454], [9.363, 6.474, 18.922], [3.059, 3.22, 18.435], [10.058, 1.392, 23.012], [6.25, 1.391, 24.541], [7.394, 6.642, 24.114], [5.869, 10.204, 19.982], [3.443, 8.391, 24.486], [0.71, 3.133, 20.39], [3.442, 1.393, 24.481], [1.071, 5.806, 17.892], [8.69, 4.892, 24.484], [4.808, 4.892, 23.012], [1.998, 4.798, 20.405], [8.693, 8.392, 24.488], [8.642, 10.143, 22.53], [7.561, 1.443, 17.617], [5.922, 3.142, 22.727], [3.393, 6.642, 22.529], [6.251, 8.394, 24.538], [8.336, 1.646, 15.898], [0.669, 10.14, 22.726], [4.826, 8.47, 20.838], [4.81, 1.391, 23.01], [7.396, 10.141, 24.117], [5.922, 6.643, 22.724], [10.429, 2.158, 14.317], [3.04, 7.022, 16.414], [5.52, 6.678, 16.079], [4.617, 4.836, 20.969], [10.428, 10.312, 14.819], [3.492, 6.97, 14.157], [5.693, 8.434, 13.698], [6.939, 5.689, 20.044], [9.52, 5.911, 14.183], [10.631, 3.418, 18.551], [10.398, 4.359, 15.87], [0.773, 10.402, 17.015], [7.443, 3.46, 20.448], [4.119, 6.288, 18.435], [1.718, 1.858, 12.965], [9.952, 4.834, 20.897], [2.928, 9.458, 16.624], [5.079, 4.268, 17.317], [6.434, 2.026, 14.371], [1.367, 1.942, 16.307]]}, "notes_on_the_results": {"known_limit": "Where our DFT code holds a lanthanide's 4f shell in the core, it uses pslibrary's PAW files with an added f projector. That projector was set by agreement with VASP, so a repeat in VASP isn't wholly independent. "}, "run_times": ["melt and quench of 2 cells with the learned potential PET-MAD, 64 runs (164 atoms): 1,977 to 4,476 s each on 4 vCPUs (AMD EPYC, Intel Xeon).", "r²SCAN relaxation in our DFT code, 128 runs (164 atoms): 141 to 1,120 s each on 16 vCPUs (AMD EPYC, Intel Xeon).", "HSE06 single point in our DFT code, 4 runs (164 atoms): 504 to 854 s each on 16 vCPUs (AMD EPYC, Intel Xeon)."]}